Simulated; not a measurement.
{"formula": "SrSiO3", "space_group": "C2/c", "property": "core-level shift in X-ray photoemission", "of": {"line": "O 1s", "reference": "IrO₂, in space group 136"}, "method": {"name": "r²SCAN without spin–orbit coupling, with a core electron taken out of one atom in a supercell of 90 atoms, and the valence electrons relaxed (ΔSCF). Our own script subtracts the reference crystal's result", "program": "VASP 6.6.1, with our DFT code and pydefect 0.10.1 for a charged supercell's images", "known_error": "In our tests on 16 lines of oxides with a gap, 11 shifts were 0.4 to 1.5 eV above the measured ones, by 1.1 on average, and the others, which were Ti's and those of the narrow-gap Bi₂O₂Se, were up to 0.8 below them."}, "notes": ["The hole leaves the supercell charged. The screening part includes a correction of +0.71 eV for its periodic images, with the electrons' permittivity of 2.6 to 2.7 that our DFT code gives in r²SCAN.", "Counted from the valence band's top, as the known error's measurements of such crystals are too, a shift tells as much of that top as of the atom's charge. Counted from the Fermi level, as most spectra are, the line would lie higher by up to that top's real distance from the conduction band. The top is r²SCAN's, whose error differs between kinds of state, so a small shift between two crystals with unlike tops may be the functional's.", "The sites of O are numbered as the structure lists them, and a value without a site is the mean over its atoms.", "A positive shift is a higher binding energy than the reference's. The initial-state part is from the level's depth in the ground state, and the screening part is positive where the hole is screened less well than in the reference. Satellites, vibrations and surfaces are left out.", "The level's depth is from the crystal's own cell, and the screening part from two runs of the supercell with the same settings, with the hole and without. There the hole's atom is a species of its own, and the others may have softer PAW files.", "The reference was calculated at its measured structure.", "The remaining notes are on the crystal's structure and ground state.", "The gap in r²SCAN is typically 20 to 30% too narrow, by our tests."], "structure": {"cell": {"a": 12.347, "b": 7.153, "c": 10.89, "beta": 111.61}, "sites": [["Sr", "4c", 0.25, 0.25, 0], ["Sr", "8f", 0.0868, 0.2404, 0.4991], ["Si", "4e", 0, 0.8315, 0.25], ["Si", "8f", 0.1239, 0.4579, 0.2462], ["O", "4e", 0, 0.3686, 0.25], ["O", "8f", 0.0472, 0.0655, 0.8893], ["O", "8f", 0.1067, 0.3105, 0.7482], ["O", "8f", 0.127, 0.4079, 0.1049], ["O", "8f", 0.2224, 0.4058, 0.3846]], "relaxed_in": "r²SCAN", "starting_structure": "a measured one from the Crystallography Open Database"}, "values": {"binding_energy_from_the_valence_band_top_eV": 528.82, "binding_energy_shift_eV": -1.18, "initial_state_part_eV": -3.97, "screening_part_eV": 2.79, "binding_energy_from_the_valence_band_top_by_site_eV": {"O1": 529.91, "O2": 528.29, "O3": 529.92, "O4": 528.27, "O5": 528.26}, "binding_energy_shift_by_site_eV": {"O1": -0.09, "O2": -1.71, "O3": -0.08, "O4": -1.73, "O5": -1.74}, "initial_state_part_by_site_eV": {"O1": -3.08, "O2": -4.41, "O3": -3.07, "O4": -4.4, "O5": -4.43}, "screening_part_by_site_eV": {"O1": 2.98, "O2": 2.7, "O3": 2.99, "O4": 2.67, "O5": 2.69}, "counted_from": "the valence band's top", "reference_counted_from": "the Fermi level"}, "ground_state": {"method": "r²SCAN", "program": "our DFT code", "energy_above_hull_meV_per_atom": 0, "magnetic_order": "none"}, "run_times": {"this_property": ["Our DFT code, r²SCAN DFPT permittivity and Born charges with their ground state (30 atoms, 24 k-points): 36 s on one H100 GPU.", "pydefect, image-charge correction: 2 s on 4 vCPUs (AMD EPYC).", "Its runs, timed or not, include those on its reference."]}}